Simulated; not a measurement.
{"formula": "CsCe2Te6", "space_group": "Amm2", "property": "electric field gradients and quadrupole couplings", "method": {"name": "r²SCAN+rVV10", "program": "dft", "known_error": "In our tests on 74 crystals, none a known magnet or with a U, 83 quadrupole couplings lay typically 10% from the measured ones, but small ones can be far off, and in four salts with nearly degenerate d orbitals Fe's Mössbauer splittings were mostly 1.6 to 3 times too large."}, "notes": ["The gradients are for atoms at rest. Vzz is the tensor's principal value of largest size. A coupling is the size of eQVzz/h, for the isotope's tabulated quadrupole moment Q (Stone, IAEA, INDC(NDS)-0833, 2021). A site's number counts its element's sites in the structure's order.", "Spin–orbit coupling is left out, which can move the gradients at and beside Ce and Te. In our tests it moved some heavy elements' by next to nothing, and Bi's in Bi₂Se₃ by over half.", "The remaining notes are on the crystal's structure and ground state.", "r²SCAN leaves the 4f electron of trivalent Ce at the Fermi level, which can make an insulator a metal. A partly filled 4f shell has several states in r²SCAN, and a calculation can end in one that is up to 0.1 eV per atom above the lowest.", "r²SCAN+rVV10 can give a metal moments that are too large, or that the real one lacks, and can choose the wrong order."], "caution": "Some of these results are doubtful; see the notes after them.", "structure": {"cell": {"a": 6.064, "b": 4.426, "c": 25.183}, "sites": [["Cs", "2a", 0, 0, 0], ["Ce", "2a", 0, 0, 0.1895], ["Ce", "2b", 0.5, 0, 0.8195], ["Te", "2a", 0, 0, 0.7764], ["Te", "2b", 0.5, 0, 0.2282], ["Te", "4c", 0.2384, 0, 0.6164], ["Te", "4c", 0.2608, 0, 0.3925]], "relaxed_in": "r²SCAN+rVV10", "starting_structure": "a calculated one, made by putting other elements into a structure from the Materials Project or the Crystallography Open Database and relaxing it with the learned potential PET-OMat"}, "values": {"sites": {"Cs": {"Vzz_1e21_V_per_m2": -5.87, "asymmetry": 0.06, "Vzz_axis": "along c", "isotope": "133Cs", "quadrupole_coupling_size_MHz": 0.487, "highest_NQR_line_MHz": 0.104}, "Ce1": {"Vzz_1e21_V_per_m2": null}, "Ce2": {"Vzz_1e21_V_per_m2": null}, "Te1": {"Vzz_1e21_V_per_m2": 1.54, "asymmetry": 0.6}, "Te2": {"Vzz_1e21_V_per_m2": 3.48, "asymmetry": 0.81}, "Te3": {"Vzz_1e21_V_per_m2": 65.4, "asymmetry": 0.07}, "Te4": {"Vzz_1e21_V_per_m2": 70.5, "asymmetry": 0.04}}}, "ground_state": {"method": "r²SCAN+rVV10", "program": "dft", "energy_above_hull_meV_per_atom": 48, "magnetic_order": "ferromagnetic", "kind_of_order_is_decided_in_this_method": false}, "notes_on_the_results": {"notes": ["In 10²¹ V/m², Vzz comes out as +4.19 (asymmetry 0.26) at Ce1 and −2.79 (asymmetry 0.00) at Ce2. That isn't given as a value, since the f shell may be partly filled, and this calculation can't be relied on for which of its orbitals are filled.", "At Te1, Te2, Te3 and Te4, a coarser mesh of k-points may change the gradient by up to a quarter, or by 0.04 × 10²¹ V/m² where it is small.", "The gradients are those of the magnetic state, whose order, uneven filling of the orbitals or slight distortion can give a site a gradient or an asymmetry that the structure's symmetry forbids. Where it makes a site's atoms differ, the largest is given. Vzz runs from +3.05 to +3.48 at Te2. An NQR line leaves out the hyperfine field of that order, which would split it.", "Where the asymmetry is near 1, Vzz's sign and axis say little.", "The remaining notes are on the crystal's structure and ground state.", "The magnetic order is undecided, since no other order was obtained on this structure."]}, "run_times": {"this_property": ["r²SCAN+rVV10 single point with electric field gradients (18 atoms, 288 k-points, spin-polarised): 36 min on 32 vCPUs (Intel Xeon).", "r²SCAN+rVV10 single point with electric field gradients (18 atoms, 135 k-points, spin-polarised): 9.5 min on 16 vCPUs (AMD EPYC).", "Together these used 22 vCPU-hours."]}}